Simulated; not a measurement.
{"formula": "Sc3In3ZrSe8", "space_group": "R-3m", "property": "point defect", "of": {"defect": "F on Se's site", "site": ["Se", "6c", 0, 0, 0.2335]}, "method": {"name": "HSE06 supercell at one k-point, with the atoms held where r²SCAN+rVV10 left them after a search in PBEsol, and corrected for its size", "program": "VASP 6.6.1, with our DFT code for the band gap and the permittivities, and pydefect 0.10.1 for the correction", "known_error": "Twenty donors' levels were 0.13 eV from measured ones on average, but the eight deeper than 0.1 eV were 0.3 off and the worst 1.2; those tests had no host whose gap r²SCAN closes."}, "notes": ["A shallow level's depth isn't the hybrid's own, since the model takes its mass and permittivity from the study in r²SCAN."], "caution": "Some of these results are doubtful; see the notes after them.", "structure": {"cell": {"a": 7.719, "c": 22.773}, "sites": [["Sc", "9d", 0.5, 0, 0.5], ["In", "9e", 0.5, 0, 0], ["Zr", "3b", 0, 0, 0.5], ["Se", "6c", 0, 0, 0.2335], ["Se", "18h", 0.1662, 0.8338, 0.568]], "relaxed_in": "r²SCAN+rVV10", "starting_structure": "a calculated one from the Alexandria database"}, "values": {"host_band_gap_eV": 0.29, "stable_charges": [1, 0], "transition_levels": [{"charges": "+1/0", "above_valence_band_eV": 0.28, "below_conduction_band_eV": 0.01, "kind": "shallow donor"}]}, "ground_state": {"method": "r²SCAN+rVV10", "program": "our DFT code", "energy_above_hull_meV_per_atom": 26, "magnetic_order": "none"}, "notes_on_the_results": {"notes": ["Charges from +1 to −1 were calculated, in a supercell of 60 atoms whose images lie 11.7 Å apart. There, at one mean-value k-point, away from Γ, VASP relaxed eleven defect structures with PBEsol, and then, with r²SCAN+rVV10, the best at each charge that the defect held. A relaxation stops, often at its first step in the second functional, once it is predicted to gain under 4 meV more in the first or 8 meV in the second, and that gain is counted. One that runs out of steps may have up to 50 meV left. The size correction (after Kumagai and Oba) uses a static permittivity of 26 to 39 by axis, from our DFT code's perturbation theory with r²SCAN. That functional gives this crystal next to no gap, so the permittivity is a rough one, from a coarse k-mesh that avoids the points of high symmetry, and with the response to a field in HSE06. Of two sites it is on the one that is lowest at a charge of +1, by 0.16 eV in PBEsol. Its other charges were started only there, and on another site its levels may differ.", "VASP then ran HSE06 on three of the defect's structures and on the perfect cell, with the atoms held. Those are the states that were stable in r²SCAN or might become so, and the hybrid hasn't tested any other charge. The valence-band top is the perfect cell's highest level, moved by r²SCAN's step from its k-point to the true top, and the gap of 0.3 eV is HSE06's by our DFT code.", "As the Fermi level rises through the gap, the defect's charge goes from +1 to 0. (+1/0) is shallow: no deeper state of its electron was found, and a hydrogen-like model with a calculated band mass of 0.76 free-electron masses binds it by roughly 0.012 eV. No negative state was found to be stable in the gap (though the crossing (+1/−1) lies only 0.23 eV inside the conduction band).", "Counting from the valence-band top, the study from r²SCAN+rVV10's energies, in the same gap, has (+1/0) shallow, about 0.012 eV from the conduction-band bottom by a hydrogen-like model.", "At a charge of +1, it has 3 Sc at 2.23 to 2.27 Å, where Se had 3 Sc at 2.70 Å and 3 In at 3.18 Å (of which 3 In are now 3.93 to 3.97 Å away), and lies 1.0 Å off the site.", "At a charge of −1 the extra electrons spread widely from each of the search's usual starting structures that settled in PBEsol, whose conduction band lies too low. A DX centre isn't ruled out.", "With so narrow a gap in r²SCAN the bands are far from parabolic, so the band mass is rough, and so is a shallow level's depth. Only the nearest neighbours are listed, so longer bonds may be left out.", "In r²SCAN+rVV10 the crystal's bands meet or nearly do, so its step to the valence-band top is rough.", "The remaining notes are on the crystal's structure and ground state.", "The ground state's bands, in r²SCAN+rVV10, touch or overlap only slightly, and that functional can close a real gap."]}, "run_times": {"this_property": ["Our DFT code, r²SCAN single point, 2 runs (15 atoms): 10 s (25 k-points) and 17 s (100 k-points) on 4 vCPUs (AMD EPYC).", "Our DFT code, r²SCAN single point (15 atoms, 245 k-points): 9 s on 16 vCPUs (AMD EPYC).", "Our DFT code, r²SCAN single point with band energies, 2 runs (15 atoms, 4×4×4 k-mesh): 11 s (bands at 51 k-points) and 30 s (bands at 249 k-points) on 16 vCPUs (AMD EPYC).", "Our DFT code, r²SCAN single point with band energies, 2 runs (15 atoms, 4×4×4 k-mesh): 16 s (bands at 7 k-points) and 23 s (bands at 17 k-points) on 4 vCPUs (AMD EPYC).", "Our DFT code, HSE06 single point with band energies, 2 runs (15 atoms, 50 k-points): 2.0 min (bands at 1 k-point) and 4.1 min (bands at 3 k-points) on 16 vCPUs.", "Our DFT code, r²SCAN single point with band energies (15 atoms, 4×4×4 k-mesh, bands at 4 k-points): 20 s on 4 vCPUs (Intel Xeon).", "Our DFT code, r²SCAN DFPT permittivity and Born charges with their ground state (15 atoms, 25 k-points): 6.4 min on 16 vCPUs (Intel Xeon).", "Our DFT code, HSE06 DFPT permittivity and Born charges with their ground state (15 atoms, 25 k-points): 63 min on 32 vCPUs (Intel Xeon).", "Our DFT code, r²SCAN DFPT Γ-point phonons with their ground state (15 atoms, 25 k-points): 32 min on 16 vCPUs (Intel Xeon).", "pydefect, finite-size charge corrections, 13 runs: 2 to 4 s each on 4 vCPUs, summing to 29 s.", "Its runs, timed or not, include those on the perfect crystal, and the semilocal search for the defect's structures."]}}